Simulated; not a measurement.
{"formula": "Nb2VFe3", "space_group": "R-3m", "property": "relaxed structure and formation energy", "method": {"name": "r²SCAN", "program": "dft", "known_error": "On magnetic metals in our tests, it missed measured formation enthalpies by 0.08 eV per atom and volumes by 2% on average. Its competing phases and elements may have used one too. Put on one zero, their energies agreed within 0.13 meV per atom in nine of ten, but about one magnetic run in fifty ended in another state."}, "notes": ["A learned potential took the relaxation's first steps, and DFT finished it. No distortion of lower symmetry was looked for, except any that an order of spins or orbitals brings, so the crystal may be unstable against one.", "The hull is built from a list of measured and predicted phases of these elements, in the same method. Most of those were relaxed by a learned potential and then loosely by DFT, which in a few left the potential's cell as it was.", "In our tests the cohesive energies of 22 transition metals missed by 0.4 eV per atom on average, and a compound carries its elements' errors in proportion.", "The states at the Fermi level are averaged over about 0.1 eV.", "The formation energy is relative to bcc Nb, bcc V and ferromagnetic bcc Fe.", "Our list of phases has no other structure of this formula, so none was compared.", "r²SCAN puts the magnetic metals Cr, Fe and Co too low in energy beside many of their compounds, so one that has been made can seem unstable, most of all where that element is among its competing phases. In our tests, the formation energies of CoSb, Co₂P, Zr₂Co, HfCo₂, FeGe, FeSi and Cr₃Si lay about 0.1 to 0.2 eV per atom above measured ones, but those of Pt's alloys with Cr or Fe (CrPt₃, FePt, FePt₃ and Fe₃Pt) lay about as far below.", "r²SCAN can give a metal moments that are too large, or that the real one lacks, and can choose the wrong order."], "structure": {"cell": {"a": 4.885, "c": 12.077}, "sites": [["Nb", "6c", 0, 0, 0.3731], ["V", "3a", 0, 0, 0], ["Fe", "9d", 0.5, 0, 0.5]], "relaxed_in": "r²SCAN", "before_relaxation": {"source": "a calculated one from the Alexandria database", "space_group": "R-3m", "cell": {"a": 4.93, "c": 11.57}, "sites": [["Nb", "6c", 0, 0, 0.3752], ["V", "3a", 0, 0, 0], ["Fe", "9d", 0.5, 0, 0.5]]}}, "values": {"formation_energy_eV_per_atom": -0.082, "energy_above_hull_meV_per_atom": 0, "cohesive_energy_eV_per_atom": 5.34, "band_gap_eV": 0.0, "states_at_fermi_level_per_eV_per_atom": 0.62, "unenhanced_sommerfeld_coefficient_mJ_per_K2_per_mol_of_atoms": 1.45, "density_g_per_cm3": 8.07, "volume_Å3_per_atom": 13.87, "magnetic_order": "antiferromagnetic", "kind_of_order_is_decided_in_this_method": true, "net_moment_μB_per_formula_unit": 0.0, "dimensions_of_bonding": 3, "is_polar": false, "nearest_neighbours_Å": {"Fe–Fe": 2.44, "V–Fe": 2.46, "Nb–V": 2.86}, "neighbours": {"Nb": "3 V at 2.86 Å, 9 Fe (3 at 2.86 and 6 at 2.88 Å) and 4 Nb (3 at 2.98 and 1 at 3.06 Å)", "V": "6 Fe at 2.46 Å and 6 Nb at 2.86 Å [icosahedron]", "Fe": "4 Fe at 2.44 Å, 2 V at 2.46 Å and 6 Nb (2 at 2.86 and 4 at 2.88 Å) [icosahedron]"}, "lowest_mixture_of_other_formulas": [{"formula": "VFe3", "space_group": "Immm", "share_of_atoms": 0.667, "formation_energy_eV_per_atom": -0.115, "structure_is_from": "our own calculations"}, {"formula": "Nb", "share_of_atoms": 0.333}], "energy_above_that_mixture_meV_per_atom": -5}, "notes_on_the_results": {"notes": ["The relaxed crystal is itself among the listed phases, one from Alexandria."]}, "run_times": {"relaxation_and_ground_state": ["The learned potential PET-OMat, first guess at the structure, which DFT may not use (6 atoms): 12 s on 4 vCPUs (AMD EPYC).", "r²SCAN single point (6 atoms, 5×5×5 k-mesh, spin-polarised): 12 s on 4 vCPUs (AMD EPYC).", "r²SCAN single point (12 atoms, 256 k-points, spin-polarised, light settings): 1.7 min on 16 vCPUs (AMD EPYC).", "r²SCAN relaxation, 3 runs (spin-polarised): from 15 s (6 atoms, 8×8×8 k-mesh, 6 steps) to 18 s (6 atoms, 448 k-points, 7 steps) on 16 vCPUs (AMD EPYC), summing to 50 s.", "r²SCAN single point, 7 runs: from 7 s (6 atoms, 8×8×8 k-mesh, light settings) to 38 s (12 atoms, 256 k-points, spin-polarised, light settings) on 4 vCPUs (AMD EPYC), summing to 2.5 min.", "r²SCAN single point, 4 runs (12 atoms, spin-polarised): from 15 s (500 k-points) to 2.2 min (256 k-points, light settings) on 16 vCPUs, summing to 3.7 min.", "r²SCAN single point with band energies (12 atoms, 500 k-points, bands at 154 k-points, spin-polarised): 24 s on 16 vCPUs (AMD EPYC).", "Together these used 2.0 vCPU-hours."]}}